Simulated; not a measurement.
{"material": "amorphous SiO₂/largely crystalline HfO₂ with an oxide layer of 50% Eu and 50% La", "family": "dipole layers between amorphous silica and largely crystalline hafnia", "design": {"dopant": "La", "codopant": "Eu", "share": 50}, "added_cations_1e14_per_cm2": {"Eu": 3.63, "La": 3.63}, "method": "Learned potentials made this structure. NEP89 quenched the two films, and PET-MAD relaxed them, and then, with every mass set to 25 u, melted the middle of the stack at 5000 K, held it at 3200 K for 4.5 ps, cooled it to 1400 K in 9 ps and then to 100 K, and relaxed it. r²SCAN in VASP at 420 eV (PAW, Γ point, dipole correction) then relaxed it for up to 12 steps, towards 0.12 eV/Å. Atoms tagged 0 stayed where the potentials put them, and those tagged 2 moved as one body. A threshold shift is the vacuum step of a blank, which is the same stack with a layer of HfO₂, less this stack's. The learned potential is poor for open 4f shells, so it melted Y in place of Eu, and only the DFT relaxation tells the two apart. There Eu is trivalent, with its 4f electrons held in the core, so their levels are left out of the gap. Our DFT code has no PAW file of Eu, Gd or Yb with 4f in the core, so VASP calculated these cells. The undoped ones are our DFT code's.", "check_against_measurements": "This method missed its check: for six elements, differences between mean shifts were 0.32 V off, where 0.25 was allowed and predicting no change gives 0.44. That supports a large change's direction, and not its size. The other quantities are unchecked. No measured shift was compared for Eu.", "limits": "There is no silicon channel, gate metal or fixed charge, and the layer was put at the interface by hand. The potentials have no explicit long-range electrostatics. PET-MAD's energies favour large dipoles more than r²SCAN's do, so it probably exaggerates differences between layers. The slab's free faces can set its gap. The melt's height is fixed by an assumed volume for each oxide, which the added thickness mostly repeats.", "note": "This is one small glass. Its step scatters from glass to glass by 0.6 to 1.2 V, depending on the layer, so only the mean of many is a prediction. A state's shares are of its weight inside VASP's PAW spheres, and another division would give other shares.", "zero_of_the_shifts": "The blank only adds HfO₂ to HfO₂, which should shift nothing, yet its vacuum step lies 0.26 ± 0.05 V from that of the stack with no layer, for an unknown cause. So the zero of these shifts is unsure by about that much, and those from the blank were mostly more negative than the measured ones.", "threshold_shift_of_all_cells_V": {"mean": -0.536, "standard_error": 0.068, "cells": 127, "mean_from_the_stack_with_no_layer": -0.275}, "r2SCAN": {"vacuum_step_hafnia_less_silica_eV": -0.76, "slab_gap_eV": 3.773, "highest_filled_state_shares": {"O": 0.92, "Si": 0.0, "Hf": 0.01, "Eu": 0.02, "La": 0.05}, "lowest_empty_state_shares": {"O": 0.14, "Si": 0.0, "Hf": 0.86, "Eu": 0.0, "La": 0.0}, "threshold_shift_V": -0.655, "largest_force_left_eV_per_angstrom": 1.908, "dopants": {"Eu": {"effective_coordination_number": 5.8, "oxygen_bond_angstrom": 2.313, "share_of_its_oxygens_on_Si": 0.48, "share_of_its_oxygens_on_Hf": 0.65}, "La": {"effective_coordination_number": 5.34, "oxygen_bond_angstrom": 2.442, "share_of_its_oxygens_on_Si": 0.37, "share_of_its_oxygens_on_Hf": 0.68}}, "Si_O_Si_bridges": 42, "oxygens_on_one_Si": 12, "O_O_bonds": 0}, "structure_from_the_learned_potentials": {"cell_angstrom": [10.5, 10.5, 29.0], "elements": "O O O O O Si Si O Si Si Si O Si Si O O O Si O Si Si O O Si Si Si O O O O O Si O O O O O O O O Si O O O Si O O O O O O O O Si O O O Si Si O Si Si Si O Si O Si O O O O O Hf O O O Hf O Hf O O O O O O O Hf O O O Hf Hf O O O O Hf O O O O O O Hf Hf O Hf O Hf O O Hf O O Hf Hf O O Hf O Hf O Hf O Hf O Hf O O Hf O Hf O O Hf O O O O O O O Hf Hf O O O Eu O O Eu O O O La Eu La Eu O O O O La La", "tags": "10101100000011110010110100110001001100111010000101011100101101001011011021122222121211221221222121211111111222211122211221121112221212122121121111111111111111111111", "positions_angstrom": [[10.161, 7.488, 10.534], [6.463, 9.793, 5.072], [10.269, 1.569, 13.482], [7.145, 3.904, 5.453], [8.382, 3.613, 13.799], [9.379, 0.799, 8.868], [5.062, 9.721, 5.91], [4.737, 3.018, 5.996], [2.286, 0.317, 5.99], [1.471, 7.931, 7.258], [6.609, 5.971, 8.345], [3.157, 4.156, 7.726], [2.398, 5.304, 11.772], [9.967, 6.007, 11.179], [1.353, 8.139, 8.817], [4.009, 1.77, 13.699], [5.326, 6.929, 7.97], [5.747, 4.28, 6.188], [3.701, 9.613, 12.605], [3.699, 2.698, 7.186], [0.53, 8.76, 10.038], [4.562, 2.397, 11.11], [3.79, 0.089, 5.354], [4.276, 2.972, 12.635], [8.681, 3.822, 6.021], [6.807, 9.943, 8.339], [10.082, 10.042, 9.652], [9.0, 6.249, 12.416], [4.597, 8.189, 5.8], [6.177, 4.528, 7.738], [0.676, 4.201, 8.365], [3.772, 1.76, 9.849], [8.748, 3.639, 7.64], [8.982, 10.395, 5.133], [2.911, 6.632, 12.485], [6.52, 6.242, 9.955], [1.889, 9.407, 6.701], [8.011, 6.479, 7.624], [9.697, 2.243, 9.578], [7.73, 0.676, 8.883], [2.182, 4.073, 9.032], [4.516, 2.015, 8.404], [9.407, 9.642, 16.303], [9.978, 0.842, 7.349], [9.97, 1.032, 5.733], [5.452, 10.163, 7.449], [8.366, 7.775, 5.31], [2.347, 2.575, 9.693], [2.732, 6.909, 7.006], [1.714, 9.17, 11.057], [0.962, 0.732, 5.125], [2.92, 3.956, 12.585], [3.598, 0.178, 10.096], [6.39, 7.543, 13.682], [9.45, 2.54, 5.374], [2.49, 1.681, 6.863], [6.259, 7.403, 12.023], [7.912, 9.303, 5.651], [5.851, 7.741, 10.479], [6.589, 8.937, 9.632], [9.066, 6.73, 6.365], [9.017, 2.176, 14.228], [4.341, 6.862, 6.661], [4.889, 5.607, 5.756], [3.345, 9.376, 11.061], [9.337, 5.275, 5.683], [9.715, 3.75, 8.95], [4.278, 8.156, 10.439], [0.046, 7.358, 6.695], [2.7, 5.138, 10.143], [9.264, 4.867, 10.106], [7.828, 9.237, 7.285], [9.527, 9.429, 22.388], [3.343, 9.712, 15.241], [4.056, 5.888, 20.22], [0.14, 0.679, 22.109], [6.858, 7.678, 23.479], [5.707, 2.429, 23.918], [4.268, 2.427, 22.399], [2.899, 9.42, 23.861], [3.834, 7.512, 18.103], [0.455, 5.929, 23.924], [3.87, 4.103, 18.156], [5.708, 5.932, 23.918], [9.372, 9.556, 20.206], [1.426, 2.709, 19.262], [6.859, 4.18, 23.484], [2.898, 5.924, 23.872], [8.979, 5.878, 20.08], [0.14, 4.177, 22.112], [9.524, 2.429, 22.391], [2.724, 7.673, 19.784], [2.862, 0.677, 21.913], [5.387, 4.177, 22.102], [2.899, 2.419, 23.877], [3.982, 9.313, 20.221], [9.526, 5.929, 22.387], [5.497, 3.916, 13.041], [0.455, 2.426, 23.928], [9.358, 6.065, 16.308], [9.287, 2.39, 20.355], [1.131, 0.681, 17.679], [8.999, 0.851, 18.17], [2.828, 7.958, 14.117], [10.299, 5.776, 18.08], [6.731, 2.262, 19.918], [10.316, 9.738, 18.138], [5.389, 7.675, 22.093], [4.27, 5.925, 22.398], [2.865, 7.665, 21.913], [8.146, 2.433, 23.856], [8.123, 7.846, 19.715], [4.958, 7.898, 14.302], [3.968, 2.586, 20.266], [1.607, 7.674, 23.498], [1.606, 4.174, 23.504], [8.115, 4.179, 21.899], [7.358, 8.789, 13.988], [5.127, 5.911, 18.272], [8.115, 0.683, 21.899], [6.856, 0.68, 23.482], [1.482, 9.117, 19.212], [5.291, 2.579, 18.537], [8.146, 9.43, 23.849], [2.599, 4.218, 19.756], [6.926, 9.617, 19.464], [8.014, 0.734, 19.904], [2.863, 4.167, 21.92], [0.456, 9.427, 23.925], [4.272, 9.425, 22.39], [4.341, 0.855, 18.235], [1.608, 0.675, 23.5], [7.733, 1.129, 14.425], [0.143, 7.68, 22.104], [8.125, 3.957, 19.816], [5.707, 9.429, 23.912], [8.147, 5.933, 23.851], [5.352, 5.342, 16.4], [8.117, 7.677, 21.897], [1.435, 6.008, 19.547], [9.294, 4.01, 18.149], [5.385, 0.679, 22.097], [0.496, 2.623, 17.321], [7.882, 0.668, 16.366], [6.266, 10.039, 16.374], [2.303, 6.509, 15.306], [6.592, 7.254, 18.585], [5.234, 10.226, 14.371], [1.235, 4.588, 17.337], [9.618, 7.761, 18.367], [5.19, 9.304, 18.154], [1.771, 2.548, 15.812], [0.775, 5.261, 11.741], [6.666, 2.266, 17.039], [1.759, 0.689, 14.313], [2.596, 0.711, 19.561], [3.096, 4.535, 15.682], [7.285, 4.904, 12.391], [7.05, 6.148, 14.188], [9.368, 2.36, 15.89], [6.513, 4.482, 18.759], [0.984, 8.799, 14.045], [9.485, 7.825, 14.635], [7.557, 4.495, 16.037]]}, "structure_after_r2SCAN": {"cell_angstrom": [10.5, 10.5, 29.0], "elements": "O O O O O Si Si O Si Si Si O Si Si O O O Si O Si Si O O Si Si Si O O O O O Si O O O O O O O O Si O O O Si O O O O O O O O Si O O O Si Si O Si Si Si O Si O Si O O O O O Hf O O O Hf O Hf O O O O O O O Hf O O O Hf Hf O O O O Hf O O O O O O Hf Hf O Hf O Hf O O Hf O O Hf Hf O O Hf O Hf O Hf O Hf O Hf O O Hf O Hf O O Hf O O O O O O O Hf Hf O O O Eu O O Eu O O O La Eu La Eu O O O O La La", "tags": "10101100000011110010110100110001001100111010000101011100101101001011011021122222121211221221222121211111111222211122211221121112221212122121121111111111111111111111", "positions_angstrom": [[10.067, 7.463, 10.406], [6.463, 9.793, 5.072], [9.888, 1.326, 13.216], [7.145, 3.904, 5.453], [8.153, 3.638, 13.303], [9.363, 0.808, 8.863], [5.062, 9.721, 5.91], [4.737, 3.018, 5.996], [2.286, 0.317, 5.99], [1.471, 7.931, 7.258], [6.609, 5.971, 8.345], [3.157, 4.156, 7.726], [2.199, 5.338, 11.743], [9.806, 6.011, 11.091], [1.348, 8.151, 8.808], [3.805, 1.765, 13.532], [5.326, 6.929, 7.97], [5.747, 4.28, 6.188], [3.663, 9.524, 12.453], [3.699, 2.698, 7.186], [0.455, 8.748, 9.996], [4.488, 2.567, 11.077], [3.79, 0.089, 5.354], [4.051, 3.051, 12.617], [8.681, 3.822, 6.021], [6.807, 9.943, 8.339], [10.018, 10.023, 9.613], [8.74, 6.311, 12.23], [4.597, 8.189, 5.8], [6.177, 4.528, 7.738], [0.676, 4.201, 8.365], [3.739, 1.816, 9.842], [8.748, 3.639, 7.64], [8.982, 10.395, 5.133], [2.687, 6.696, 12.4], [6.455, 6.238, 9.938], [1.889, 9.407, 6.701], [8.011, 6.479, 7.624], [9.704, 2.24, 9.578], [7.712, 0.688, 8.875], [2.168, 4.089, 9.018], [4.516, 2.015, 8.404], [9.072, 9.727, 15.894], [9.978, 0.842, 7.349], [9.97, 1.032, 5.733], [5.452, 10.163, 7.449], [8.366, 7.775, 5.31], [2.3, 2.59, 9.664], [2.732, 6.909, 7.006], [1.631, 9.19, 10.998], [0.962, 0.732, 5.125], [2.651, 3.978, 12.576], [3.545, 0.246, 10.087], [6.042, 7.554, 13.566], [9.45, 2.54, 5.374], [2.49, 1.681, 6.863], [5.871, 7.354, 11.912], [7.912, 9.303, 5.651], [5.672, 7.752, 10.353], [6.542, 8.928, 9.61], [9.066, 6.73, 6.365], [8.67, 2.197, 13.817], [4.341, 6.862, 6.661], [4.889, 5.607, 5.756], [3.253, 9.377, 10.933], [9.337, 5.275, 5.683], [9.711, 3.738, 8.939], [4.113, 8.18, 10.166], [0.046, 7.358, 6.695], [2.601, 5.164, 10.145], [9.159, 4.871, 10.015], [7.828, 9.237, 7.285], [9.051, 9.47, 21.877], [3.094, 9.768, 15.128], [3.609, 5.916, 19.723], [-0.336, 0.72, 21.598], [6.382, 7.719, 22.968], [5.231, 2.47, 23.407], [3.792, 2.468, 21.888], [2.423, 9.461, 23.35], [3.335, 7.498, 17.624], [-0.021, 5.97, 23.413], [3.404, 4.158, 17.696], [5.232, 5.973, 23.407], [8.913, 9.605, 19.722], [0.976, 2.682, 18.956], [6.383, 4.22, 22.973], [2.422, 5.964, 23.361], [8.55, 5.899, 19.582], [-0.336, 4.218, 21.601], [9.048, 2.47, 21.88], [2.276, 7.682, 19.307], [2.386, 0.718, 21.402], [4.911, 4.218, 21.592], [2.423, 2.46, 23.366], [3.544, 9.301, 19.727], [9.05, 5.97, 21.876], [5.193, 4.043, 13.156], [-0.021, 2.467, 23.417], [9.049, 6.073, 15.937], [8.792, 2.409, 19.856], [0.637, 0.77, 17.291], [8.575, 0.913, 17.754], [2.467, 8.094, 14.004], [9.817, 5.811, 17.792], [6.255, 2.292, 19.438], [9.88, 9.791, 17.749], [4.913, 7.716, 21.582], [3.794, 5.966, 21.887], [2.389, 7.706, 21.402], [7.67, 2.473, 23.345], [7.642, 7.889, 19.236], [4.63, 7.871, 14.221], [3.542, 2.67, 19.759], [1.131, 7.715, 22.987], [1.13, 4.215, 22.993], [7.639, 4.22, 21.388], [7.037, 8.796, 13.73], [4.664, 5.957, 17.77], [7.639, 0.724, 21.388], [6.38, 0.72, 22.971], [1.079, 9.129, 18.661], [4.85, 2.681, 18.024], [7.67, 9.47, 23.338], [2.11, 4.276, 19.268], [6.466, 9.6, 19.036], [7.5, 0.749, 19.428], [2.387, 4.207, 21.409], [-0.02, 9.467, 23.414], [3.796, 9.466, 21.879], [4.058, 0.9, 17.678], [1.132, 0.716, 22.989], [7.295, 1.242, 14.024], [-0.333, 7.72, 21.593], [7.622, 3.988, 19.354], [5.231, 9.47, 23.401], [7.671, 5.974, 23.34], [4.862, 5.307, 15.934], [7.641, 7.718, 21.386], [0.943, 6.079, 19.256], [8.8, 4.024, 17.699], [4.909, 0.72, 21.586], [-0.04, 2.692, 17.082], [7.559, 0.724, 15.965], [6.009, 10.064, 15.934], [1.805, 6.676, 15.106], [6.185, 7.231, 18.074], [4.978, 10.334, 13.964], [0.798, 4.604, 17.213], [9.186, 7.815, 17.916], [4.77, 9.268, 17.542], [1.193, 2.727, 15.523], [0.58, 5.248, 11.699], [6.324, 2.325, 16.616], [1.48, 0.86, 14.281], [2.338, 0.708, 19.03], [2.486, 4.621, 15.393], [6.92, 4.981, 12.044], [6.787, 6.172, 13.96], [8.962, 2.398, 15.49], [6.038, 4.526, 18.288], [0.725, 9.005, 13.813], [9.209, 7.826, 14.342], [7.114, 4.521, 15.621]]}, "run_times": ["melt and quench of 2 cells with the learned potential PET-MAD, 64 runs (164 atoms): 2,066 to 4,894 s each on 4 vCPUs (AMD EPYC, Intel Xeon).", "r²SCAN relaxation in VASP, 127 runs (164 atoms): 2,316 to 6,812 s each on 16 vCPUs (AMD EPYC, Intel Xeon).", "HSE06 single point in VASP, 4 runs (164 atoms): 1,960 to 2,099 s each on 16 vCPUs (AMD EPYC)."]}